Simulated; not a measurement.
{"formula": "Pt5Ge2", "space_group": "P4/mmm", "property": "relaxed structure and formation energy", "method": {"name": "r²SCAN", "program": "our DFT code", "known_error": "On alloys and other crystals with few anions or none in our tests, it missed measured formation enthalpies by 0.05 eV per atom and volumes by 1.5% on average. Its competing phases and elements may have used one too. Put on one zero, their energies agreed within 0.13 meV per atom in nine of ten, but about one magnetic run in fifty ended in another state."}, "notes": ["A learned potential took the relaxation's first steps, and DFT finished it. No distortion of lower symmetry was looked for, except any that an order of spins or orbitals brings, so the crystal may be unstable against one.", "The values with spin–orbit coupling rest on a further run, with no atom moved. All the others leave it out. In our tests on six compounds, our DFT code and VASP differed by 0.01 eV per atom on average in the coupling's effect on the formation energy.", "The hull is built from a list of measured and predicted phases of these elements, in the same method. Most of those were relaxed by a learned potential and then loosely by DFT, which in a few left the potential's cell as it was.", "In our tests the cohesive energies of 22 transition metals missed by 0.4 eV per atom on average, and a compound carries its elements' errors in proportion.", "The states at the Fermi level are averaged over about 0.1 eV.", "A label such as Pt1 counts that element's sites, in the structure's order.", "The formation energy is relative to fcc Pt and diamond Ge."], "values": {"formation_energy_eV_per_atom": -0.308, "energy_above_hull_meV_per_atom": 59, "cohesive_energy_eV_per_atom": 5.47, "band_gap_eV": 0.0, "states_at_fermi_level_per_eV_per_atom": 0.13, "unenhanced_sommerfeld_coefficient_mJ_per_K2_per_mol_of_atoms": 0.3, "density_g_per_cm3": 16.86, "volume_Å3_per_atom": 15.77, "magnetic_order": "none", "formation_energy_with_spin_orbit_eV_per_atom": -0.262, "band_gap_with_spin_orbit_eV": 0.0, "states_at_fermi_level_with_spin_orbit_per_eV_per_atom": 0.15, "dimensions_of_bonding": 3, "is_polar": false, "nearest_neighbours_Å": {"Pt–Ge": 2.52}, "neighbours": {"Pt1": "4 Ge at 2.79 Å and 8 Pt at 2.80 Å [cuboctahedron]", "Pt2": "4 Ge (2 at 2.52 and 2 at 2.80 Å) and 7 Pt (4 at 2.79, 2 at 2.80 and 1 at 3.14 Å)", "Ge1": "8 Pt at 2.52 Å [cube]", "Ge2": "12 Pt (4 at 2.79 and 8 at 2.80 Å) [cuboctahedron]"}, "shortest_distances_of_other_pairs_Å": {"Ge–Ge": 3.94}, "lowest_mixture_of_other_formulas": [{"formula": "Pt2Ge", "space_group": "I4/mmm", "share_of_atoms": 0.857, "formation_energy_eV_per_atom": -0.428, "structure_is_by_analogy": true}, {"formula": "Pt", "share_of_atoms": 0.143}], "energy_above_that_mixture_meV_per_atom": 59}, "structure": {"cell": {"a": 3.941, "c": 7.107}, "sites": [["Pt", "1a", 0, 0, 0], ["Pt", "4i", 0, 0.5, 0.2794], ["Ge", "1b", 0, 0, 0.5], ["Ge", "1c", 0.5, 0.5, 0]], "relaxed_in": "r²SCAN", "before_relaxation": {"source": "a calculated one from the Alexandria database", "space_group": "P4/mmm", "cell": {"a": 3.979, "c": 7.167}, "sites": [["Pt", "1a", 0, 0, 0], ["Pt", "4i", 0, 0.5, 0.2796], ["Ge", "1b", 0, 0, 0.5], ["Ge", "1c", 0.5, 0.5, 0]]}}, "notes_on_the_results": {"notes": ["Another structure of this formula, one from OQMD in space group C2/c, lies 55 meV per atom below the crystal. That structure has a formation energy of −0.363 eV per atom and 16.2 Å³ per atom, and is listed with 14 atoms in its primitive cell. On its own mesh of k-points, that structure's gap is zero in r²SCAN.", "No lower state came from starting with parallel spins.", "Its electrons could fill whole bands, but these overlap the next by at least 0.91 eV."]}, "run_times": {"relaxation_and_ground_state": ["The learned potential PET-MAD, first guess at the structure, which DFT may not use (7 atoms): 21 s on 4 vCPUs (AMD EPYC).", "Our DFT code, r²SCAN single point, 5 runs (7 atoms): from 9 s (96 k-points, spin-polarised) to 16 s (810 k-points) on 4 vCPUs (AMD EPYC), summing to 60 s.", "Our DFT code, r²SCAN relaxation (7 atoms, 384 k-points, 5 steps): 16 s on 4 vCPUs (AMD EPYC).", "Our DFT code, r²SCAN single point with band energies (7 atoms, 384 k-points, bands at 205 k-points): 18 s on 4 vCPUs (AMD EPYC).", "Our DFT code, r²SCAN single point with density of states (7 atoms, 216 k-points, 1,728-point k-mesh for the density of states): 18 s on 4 vCPUs (AMD EPYC).", "Our DFT code, r²SCAN+SOC single point with density of states (7 atoms, 216 k-points, 1,728-point k-mesh for the density of states): 19 s on 16 vCPUs (AMD EPYC).", "Together these used 14 vCPU-minutes."]}}